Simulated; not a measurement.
{"series": "elimination from an adsorbed fragment, as the face changes (reaction: SiH₂CH₃* → SiH* + CH₄(g); crystal: Ge; cover of the other sites: H)", "what_changes": "the face", "about": "These values are gathered from the members' own records, and the series may have further members that aren't given here. A pair of members is compared in the methods that have both. The methods disagree on it if two put it in opposite orders, each by more than any stated margin, and it's otherwise too close to tell if one is within that margin. Signs are counted likewise. A percentage is null where the mean size is within the margin. Agreement between methods doesn't show that they're right.", "quantities": [{"quantity": "the barrier from the lowest earlier minimum on the surface to the saddle, in eV", "methods_and_checks": ["Plane-wave PAW DFT on slabs in the DFT code, with no zero-point terms. A learned potential proposed the structures, r²SCAN+rVV10 converged them, and any other method is a single point on those. This sort of step hasn't been checked against measurements. Where 17 of our saddles' energies from the gas were set against experiments, mostly for small molecules on silicon and metals, r²SCAN+rVV10 was off by 0.38 eV on average (70% of their mean size), and too low in 16. On the same structures the error was 0.30 eV (55%) in rev-vdW-DF2, 0.28 eV (51%) in RPBE. RPBE has no dispersion term, so can put a state that dispersion binds, as it does a large adsorbed molecule, far too high. The methods' agreement is therefore also counted without it. A value “on a cluster” is a hybrid's on the slab, corrected to the named method on a cluster that is cut from it, and so isn't independent of that hybrid's."], "members": [{"member": "(001)-2×1, at the two atoms of one dimer (Ge–SiH₂CH₃ and Ge–H)", "r²SCAN+rVV10": 2.76, "CCSD(T) on a cluster": 2.91, "HSE06-D3(BJ)": 2.84, "rev-vdW-DF2": 2.61, "RPBE": 2.79, "ωB97M-V": 2.94}, {"member": "(110), at two bonded surface atoms (Ge–SiH₂CH₃ and Ge–H)", "r²SCAN+rVV10": 2.76, "CCSD(T) on a cluster": 2.92, "HSE06-D3(BJ)": 2.81, "rev-vdW-DF2": 2.57, "RPBE": 2.63, "ωB97M-V": 2.95}], "agreement": {"margin": 0.03, "all methods but CCSD(T) on a cluster and RPBE": {"on_each_member's_sign": {"agree": 2, "disagree": 0}, "on_each_pair's_order": {"agree": 0, "disagree": 0, "too_close_to_tell": 1}}, "all methods": {"on_each_member's_sign": {"agree": 2, "disagree": 0}, "on_each_pair's_order": {"agree": 0, "disagree": 0, "too_close_to_tell": 1}}, "HSE06-D3(BJ) against r²SCAN+rVV10": {"on_each_member's_sign": {"agree": 2, "disagree": 0}, "on_each_pair's_order": {"agree": 0, "disagree": 0, "too_close_to_tell": 1}, "mean_difference": 0.065, "mean_absolute_difference_as_percent_of_the_mean_size": 2.4, "mean_absolute_difference_in_changes_between_members_as_percent_of_their_mean_size": null}, "rev-vdW-DF2 against r²SCAN+rVV10": {"on_each_member's_sign": {"agree": 2, "disagree": 0}, "on_each_pair's_order": {"agree": 0, "disagree": 0, "too_close_to_tell": 1}, "mean_difference": -0.17, "mean_absolute_difference_as_percent_of_the_mean_size": 6.2, "mean_absolute_difference_in_changes_between_members_as_percent_of_their_mean_size": null}, "ωB97M-V against r²SCAN+rVV10": {"on_each_member's_sign": {"agree": 2, "disagree": 0}, "on_each_pair's_order": {"agree": 0, "disagree": 0, "too_close_to_tell": 1}, "mean_difference": 0.185, "mean_absolute_difference_as_percent_of_the_mean_size": 6.7, "mean_absolute_difference_in_changes_between_members_as_percent_of_their_mean_size": null}, "CCSD(T) on a cluster against r²SCAN+rVV10": {"on_each_member's_sign": {"agree": 2, "disagree": 0}, "on_each_pair's_order": {"agree": 0, "disagree": 0, "too_close_to_tell": 1}, "mean_difference": 0.155, "mean_absolute_difference_as_percent_of_the_mean_size": 5.6, "mean_absolute_difference_in_changes_between_members_as_percent_of_their_mean_size": null}, "RPBE against r²SCAN+rVV10": {"on_each_member's_sign": {"agree": 2, "disagree": 0}, "on_each_pair's_order": {"agree": 0, "disagree": 0, "too_close_to_tell": 1}, "mean_difference": -0.05, "mean_absolute_difference_as_percent_of_the_mean_size": 2.9, "mean_absolute_difference_in_changes_between_members_as_percent_of_their_mean_size": null}}}, {"quantity": "the largest rise on the whole way from the reactants to the products, any desorption included, in eV", "methods_and_checks": ["Plane-wave PAW DFT on slabs in the DFT code, with no zero-point terms. A learned potential proposed the structures, r²SCAN+rVV10 converged them, and any other method is a single point on those. This sort of step hasn't been checked against measurements. Where 17 of our saddles' energies from the gas were set against experiments, mostly for small molecules on silicon and metals, r²SCAN+rVV10 was off by 0.38 eV on average (70% of their mean size), and too low in 16. On the same structures the error was 0.30 eV (55%) in rev-vdW-DF2, 0.28 eV (51%) in RPBE. RPBE has no dispersion term, so can put a state that dispersion binds, as it does a large adsorbed molecule, far too high. The methods' agreement is therefore also counted without it. A value “on a cluster” is a hybrid's on the slab, corrected to the named method on a cluster that is cut from it, and so isn't independent of that hybrid's."], "members": [{"member": "(001)-2×1, at the two atoms of one dimer (Ge–SiH₂CH₃ and Ge–H)", "r²SCAN+rVV10": 2.76, "CCSD(T) on a cluster": 2.91, "HSE06-D3(BJ)": 2.84, "rev-vdW-DF2": 2.61, "RPBE": 2.79, "ωB97M-V": 2.94}, {"member": "(110), at two bonded surface atoms (Ge–SiH₂CH₃ and Ge–H)", "r²SCAN+rVV10": 2.76, "CCSD(T) on a cluster": 2.92, "HSE06-D3(BJ)": 2.81, "rev-vdW-DF2": 2.57, "RPBE": 2.63, "ωB97M-V": 2.95}], "agreement": {"margin": 0.03, "all methods but CCSD(T) on a cluster and RPBE": {"on_each_member's_sign": {"agree": 2, "disagree": 0}, "on_each_pair's_order": {"agree": 0, "disagree": 0, "too_close_to_tell": 1}}, "all methods": {"on_each_member's_sign": {"agree": 2, "disagree": 0}, "on_each_pair's_order": {"agree": 0, "disagree": 0, "too_close_to_tell": 1}}, "HSE06-D3(BJ) against r²SCAN+rVV10": {"on_each_member's_sign": {"agree": 2, "disagree": 0}, "on_each_pair's_order": {"agree": 0, "disagree": 0, "too_close_to_tell": 1}, "mean_difference": 0.065, "mean_absolute_difference_as_percent_of_the_mean_size": 2.4, "mean_absolute_difference_in_changes_between_members_as_percent_of_their_mean_size": null}, "rev-vdW-DF2 against r²SCAN+rVV10": {"on_each_member's_sign": {"agree": 2, "disagree": 0}, "on_each_pair's_order": {"agree": 0, "disagree": 0, "too_close_to_tell": 1}, "mean_difference": -0.17, "mean_absolute_difference_as_percent_of_the_mean_size": 6.2, "mean_absolute_difference_in_changes_between_members_as_percent_of_their_mean_size": null}, "ωB97M-V against r²SCAN+rVV10": {"on_each_member's_sign": {"agree": 2, "disagree": 0}, "on_each_pair's_order": {"agree": 0, "disagree": 0, "too_close_to_tell": 1}, "mean_difference": 0.185, "mean_absolute_difference_as_percent_of_the_mean_size": 6.7, "mean_absolute_difference_in_changes_between_members_as_percent_of_their_mean_size": null}, "CCSD(T) on a cluster against r²SCAN+rVV10": {"on_each_member's_sign": {"agree": 2, "disagree": 0}, "on_each_pair's_order": {"agree": 0, "disagree": 0, "too_close_to_tell": 1}, "mean_difference": 0.155, "mean_absolute_difference_as_percent_of_the_mean_size": 5.6, "mean_absolute_difference_in_changes_between_members_as_percent_of_their_mean_size": null}, "RPBE against r²SCAN+rVV10": {"on_each_member's_sign": {"agree": 2, "disagree": 0}, "on_each_pair's_order": {"agree": 0, "disagree": 0, "too_close_to_tell": 1}, "mean_difference": -0.05, "mean_absolute_difference_as_percent_of_the_mean_size": 2.9, "mean_absolute_difference_in_changes_between_members_as_percent_of_their_mean_size": null}}}, {"quantity": "the reaction energy, in eV", "methods_and_checks": ["Plane-wave PAW DFT on slabs in the DFT code, with no zero-point terms. A learned potential proposed the structures, r²SCAN+rVV10 converged them, and any other method is a single point on those. This sort of step hasn't been checked against measurements. Where 17 of our saddles' energies from the gas were set against experiments, mostly for small molecules on silicon and metals, r²SCAN+rVV10 was off by 0.38 eV on average (70% of their mean size), and too low in 16. On the same structures the error was 0.30 eV (55%) in rev-vdW-DF2, 0.28 eV (51%) in RPBE. RPBE has no dispersion term, so can put a state that dispersion binds, as it does a large adsorbed molecule, far too high. The methods' agreement is therefore also counted without it. A value “on a cluster” is a hybrid's on the slab, corrected to the named method on a cluster that is cut from it, and so isn't independent of that hybrid's."], "members": [{"member": "(001)-2×1, at the two atoms of one dimer (Ge–SiH₂CH₃ and Ge–H)", "r²SCAN+rVV10": 1.77, "CCSD(T) on a cluster": 1.84, "HSE06-D3(BJ)": 1.76, "rev-vdW-DF2": 1.54, "RPBE": 1.37, "ωB97M-V": 1.84}, {"member": "(110), at two bonded surface atoms (Ge–SiH₂CH₃ and Ge–H)", "r²SCAN+rVV10": 1.73, "HSE06-D3(BJ)": 1.75, "rev-vdW-DF2": 1.4, "RPBE": 1.2, "ωB97M-V": 1.99}], "agreement": {"margin": 0.03, "all methods but CCSD(T) on a cluster and RPBE": {"on_each_member's_sign": {"agree": 2, "disagree": 0}, "on_each_pair's_order": {"agree": 0, "disagree": 1}}, "all methods": {"on_each_member's_sign": {"agree": 2, "disagree": 0}, "on_each_pair's_order": {"agree": 0, "disagree": 1}}, "HSE06-D3(BJ) against r²SCAN+rVV10": {"on_each_member's_sign": {"agree": 2, "disagree": 0}, "on_each_pair's_order": {"agree": 0, "disagree": 0, "too_close_to_tell": 1}, "mean_difference": 0.005, "mean_absolute_difference_as_percent_of_the_mean_size": 0.9, "mean_absolute_difference_in_changes_between_members_as_percent_of_their_mean_size": 75.0}, "rev-vdW-DF2 against r²SCAN+rVV10": {"on_each_member's_sign": {"agree": 2, "disagree": 0}, "on_each_pair's_order": {"agree": 1, "disagree": 0}, "mean_difference": -0.28, "mean_absolute_difference_as_percent_of_the_mean_size": 16.0, "mean_absolute_difference_in_changes_between_members_as_percent_of_their_mean_size": 250.0}, "ωB97M-V against r²SCAN+rVV10": {"on_each_member's_sign": {"agree": 2, "disagree": 0}, "on_each_pair's_order": {"agree": 0, "disagree": 1}, "mean_difference": 0.165, "mean_absolute_difference_as_percent_of_the_mean_size": 9.4, "mean_absolute_difference_in_changes_between_members_as_percent_of_their_mean_size": 475.0}, "RPBE against r²SCAN+rVV10": {"on_each_member's_sign": {"agree": 2, "disagree": 0}, "on_each_pair's_order": {"agree": 1, "disagree": 0}, "mean_difference": -0.465, "mean_absolute_difference_as_percent_of_the_mean_size": 26.6, "mean_absolute_difference_in_changes_between_members_as_percent_of_their_mean_size": 325.0}}}]}